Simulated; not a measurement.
{"series": "Core levels after adsorption of the hydrides of group 15 on Ru(0001), with a quarter layer of O in hcp hollows (2×2)", "what_changes": "the element", "about": "These values are gathered from the members' own records, and the series may have further members that aren't given here. A pair of members is compared in the methods that have both. The methods disagree on it if two put it in opposite orders, each by more than any stated margin, and it's otherwise too close to tell if one is within that margin. Signs are counted likewise. A percentage is null where the mean size is within the margin. Agreement between methods doesn't show that they're right.", "quantities": [{"quantity": "shift of the named atom's line from the free molecule's, in eV", "methods_and_checks": ["Plane-wave PAW DFT in VASP 6.6.1, as the difference of total energies with and without a core hole, corrected on a surface for the hole's periodic images. Each functional takes the same structure, which r²SCAN+rVV10 in our DFT code relaxed, mostly from a learned potential's proposal. Each element's binding energies are tied to one measured line, so the functionals' agreement on their size shows little, and it's their changes between members that test them. The runs have a frozen core, and on our test molecules r²SCAN's 2p shifts of Al, Si, P and S were on average 6 to 7% larger than all-electron PySCF's, by up to 0.6 eV, and some metals' were off by as large a share or more. A small shift whose initial- and final-state parts nearly cancel can be off by a larger one. A member with unlike atoms of an element gives the sort that its note names. Unless the quantity names an element, that atom can be of another element from one member to the next, as the one that binds comes first. Outside metals each face has its own zero, its vacuum level, so a change of binding energy between faces includes that of their potentials, and spectra wouldn't show it as it stands. Members can differ in their site and coverage, and their own records have the known errors."], "members": [{"member": "NH3", "note": "1s of N in NH3, bonded to 3 H, and to Ru of the surface; counted from free NH3's N bonded to 3 H", "r²SCAN": -0.2, "RPBE": -0.37, "PBEsol": -0.16}, {"member": "PH3", "note": "2p3/2 of P in PH3, bonded to 3 H, and to Ru of the surface; counted from free PH3's P bonded to 3 H; its sort is unchecked against measurements", "r²SCAN": -1.33, "RPBE": -1.5, "PBEsol": -1.3}, {"member": "AsH3", "note": "3d5/2 of As in AsH3, bonded to 3 H, and to Ru of the surface; counted from free AsH3's As bonded to 3 H; its sort is unchecked against measurements", "r²SCAN": -1.38, "RPBE": -1.53, "PBEsol": -1.32}], "agreement": {"margin": 0.1, "all methods": {"on_each_member's_sign": {"agree": 3, "disagree": 0}, "on_each_pair's_order": {"agree": 2, "disagree": 0, "too_close_to_tell": 1}}, "RPBE against r²SCAN": {"on_each_member's_sign": {"agree": 3, "disagree": 0}, "on_each_pair's_order": {"agree": 2, "disagree": 0, "too_close_to_tell": 1}, "mean_difference": -0.163, "mean_absolute_difference_as_percent_of_the_mean_size": 16.8, "mean_absolute_difference_in_changes_between_members_as_percent_of_their_mean_size": 1.7}, "PBEsol against r²SCAN": {"on_each_member's_sign": {"agree": 3, "disagree": 0}, "on_each_pair's_order": {"agree": 2, "disagree": 0, "too_close_to_tell": 1}, "mean_difference": 0.0433, "mean_absolute_difference_as_percent_of_the_mean_size": 4.5, "mean_absolute_difference_in_changes_between_members_as_percent_of_their_mean_size": 2.5}}}, {"quantity": "shift from the substrate's own line, of a surface atom that the species has changed, in eV", "methods_and_checks": ["Plane-wave PAW DFT in VASP 6.6.1, as the difference of total energies with and without a core hole, corrected on a surface for the hole's periodic images. Each functional takes the same structure, which r²SCAN+rVV10 in our DFT code relaxed, mostly from a learned potential's proposal. Each element's binding energies are tied to one measured line, so the functionals' agreement on their size shows little, and it's their changes between members that test them. The runs have a frozen core, and on our test molecules r²SCAN's 2p shifts of Al, Si, P and S were on average 6 to 7% larger than all-electron PySCF's, by up to 0.6 eV, and some metals' were off by as large a share or more. A small shift whose initial- and final-state parts nearly cancel can be off by a larger one. A member with unlike atoms of an element gives the sort that its note names. Unless the quantity names an element, that atom can be of another element from one member to the next, as the one that binds comes first. Outside metals each face has its own zero, its vacuum level, so a change of binding energy between faces includes that of their potentials, and spectra wouldn't show it as it stands. Members can differ in their site and coverage, and their own records have the known errors."], "members": [{"member": "NH3", "note": "3d5/2 of surface Ru bonded to 9 Ru, and to N of the species", "r²SCAN": -0.27, "RPBE": -0.25, "PBEsol": -0.22}, {"member": "PH3", "note": "3d5/2 of surface Ru bonded to 9 Ru, and to P of the species; its sort is unchecked against measurements", "r²SCAN": -0.36, "RPBE": -0.33, "PBEsol": -0.34}, {"member": "AsH3", "note": "3d5/2 of surface Ru bonded to 9 Ru, and to As of the species; its sort is unchecked against measurements", "r²SCAN": -0.36, "RPBE": -0.34, "PBEsol": -0.33}], "agreement": {"margin": 0.1, "all methods": {"on_each_member's_sign": {"agree": 3, "disagree": 0}, "on_each_pair's_order": {"agree": 0, "disagree": 0, "too_close_to_tell": 3}}, "RPBE against r²SCAN": {"on_each_member's_sign": {"agree": 3, "disagree": 0}, "on_each_pair's_order": {"agree": 0, "disagree": 0, "too_close_to_tell": 3}, "mean_difference": 0.0233, "mean_absolute_difference_as_percent_of_the_mean_size": 7.1, "mean_absolute_difference_in_changes_between_members_as_percent_of_their_mean_size": null}, "PBEsol against r²SCAN": {"on_each_member's_sign": {"agree": 3, "disagree": 0}, "on_each_pair's_order": {"agree": 0, "disagree": 0, "too_close_to_tell": 3}, "mean_difference": 0.0333, "mean_absolute_difference_as_percent_of_the_mean_size": 10.1, "mean_absolute_difference_in_changes_between_members_as_percent_of_their_mean_size": null}}}]}